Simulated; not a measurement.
{"formula": "Sc5CSe2", "space_group": "Pbam", "property": "relaxed structure and formation energy", "method": {"name": "r²SCAN", "program": "dft", "known_error": "On compounds other than oxides and halides in our tests, it missed measured formation enthalpies by 0.06 eV per atom and volumes by 1.6% on average. Its competing phases and elements may have used any of our builds. Put on one zero, their energies agreed within 0.13 meV per atom in nine of ten, but about one magnetic run in fifty ended in another state."}, "notes": ["A learned potential took the relaxation's first steps, and DFT finished it. No distortion of lower symmetry was looked for, except any that an order of spins or orbitals brings, so the crystal may be unstable against one.", "The hull is built from a list of measured and predicted phases of these elements, in the same method. Most of those were relaxed by a learned potential and then loosely by DFT, which in a few left the potential's cell as it was.", "In our tests the cohesive energies of 22 transition metals missed by 0.4 eV per atom on average, and a compound carries its elements' errors in proportion.", "The states at the Fermi level are averaged over about 0.1 eV.", "A label such as Sc1 counts that element's sites, in the structure's order.", "The formation energy is relative to hcp Sc (ferromagnetic in r²SCAN, unlike the real metal; the moments lower that metal by about 40 meV per Sc atom), graphite and trigonal Se.", "Our list of phases has no other structure of this formula, so none was compared."], "caution": "Some of these results are doubtful; see the notes after them.", "structure": {"cell": {"a": 8.314, "b": 10.267, "c": 3.483}, "sites": [["Sc", "2a", 0, 0, 0], ["Sc", "4g", 0.0952, 0.2932, 0], ["Sc", "4h", 0.1695, 0.5505, 0.5], ["C", "2c", 0, 0.5, 0], ["Se", "4h", 0.1428, 0.8192, 0.5]], "relaxed_in": "r²SCAN", "before_relaxation": {"source": "a calculated one from the Alexandria database", "space_group": "Pbam", "cell": {"a": 8.284, "b": 10.346, "c": 3.488}, "sites": [["Sc", "2a", 0, 0, 0], ["Sc", "4g", 0.0966, 0.2951, 0], ["Sc", "4h", 0.1705, 0.5507, 0.5], ["C", "2c", 0, 0.5, 0], ["Se", "4h", 0.1395, 0.819, 0.5]]}}, "values": {"formation_energy_eV_per_atom": -1.098, "energy_above_hull_meV_per_atom": 65, "cohesive_energy_eV_per_atom": 5.2, "band_gap_eV": 0.0, "states_at_fermi_level_per_eV_per_atom": 0.56, "unenhanced_sommerfeld_coefficient_mJ_per_K2_per_mol_of_atoms": 1.33, "density_g_per_cm3": 4.41, "volume_Å3_per_atom": 18.58, "magnetic_order": "antiferromagnetic", "kind_of_order_is_decided_in_this_method": true, "net_moment_μB_per_formula_unit": 0.0, "dimensions_of_bonding": 3, "is_polar": false, "nearest_neighbours_Å": {"Sc–C": 2.27, "Sc–Se": 2.77}, "neighbours": {"Sc1": "4 Se at 2.81 Å and 8 Sc (2 at 3.11, 4 at 3.29 and 2 at 3.48 Å)", "Sc2": "1 C at 2.27 Å, 4 Se (2 at 2.80 and 2 at 2.88 Å) and 9 Sc at 3.11 to 3.62 Å", "Sc3": "2 C at 2.30 Å (98° apart), 2 Se at 2.77 and 2.84 Å and 11 Sc at 3.00 to 3.62 Å", "C": "6 Sc (2 at 2.27 and 4 at 2.30 Å)", "Se": "8 Sc at 2.77 to 2.88 Å"}, "lowest_mixture_of_other_formulas": [{"formula": "Sc6CSe5", "space_group": "C2/m", "share_of_atoms": 0.462, "formation_energy_eV_per_atom": -1.71, "structure_is_by_analogy": true}, {"formula": "Sc6C3Se2", "space_group": "C2/m", "share_of_atoms": 0.317, "formation_energy_eV_per_atom": -1.18, "structure_is_from": "Alexandria"}, {"formula": "Sc", "share_of_atoms": 0.221}], "energy_above_that_mixture_meV_per_atom": 65}, "notes_on_the_results": {"notes": ["Through its 4 Se, Sc1 shares edges with 6 Sc, and corners with 16 Sc (Sc–Se–Sc 71 to 141°). Through its 1 C and 4 Se, Sc2 shares edges with 10 Sc, and corners with 13 Sc (Sc–Se/C–Sc 81 to 180°). Through its 2 C and 2 Se, Sc3 shares edges with 5 Sc, and corners with 14 Sc (Sc–Se/C–Sc 71 to 180°).", "Only some starts reach its moments, and DFT often gives such a metal moments that the real one lacks, so this one's may not be real."]}, "run_times": {"relaxation_and_ground_state": ["The learned potential PET-MAD, first guess at the structure, which DFT may not use (16 atoms): 13 s on 4 vCPUs (AMD EPYC).", "r²SCAN single point, 2 runs (16 atoms): 17 s (120 k-points, light settings) and 32 s (40 k-points, spin-polarised) on 4 vCPUs (AMD EPYC).", "r²SCAN single point, 15 runs: from 8 s (16 atoms, 288 k-points) to 2.2 min (64 atoms, 36 k-points, spin-polarised, light settings) on 16 vCPUs (AMD EPYC), summing to 11 min.", "r²SCAN relaxation, 3 runs: from 16 s (16 atoms, 144 k-points, 4 steps) to 1.8 min (32 atoms, 72 k-points, spin-polarised, 5 steps) on 16 vCPUs (AMD EPYC), summing to 2.6 min.", "r²SCAN single point with band energies (32 atoms, 144 k-points, bands at 102 k-points, spin-polarised): 2.5 min on 16 vCPUs (AMD EPYC).", "Together these used 4.2 vCPU-hours."]}}